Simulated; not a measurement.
{"formula": "Ca4AuInPb2", "space_group": "R-3m", "property": "Bader charges", "method": {"name": "r²SCAN, with Bader's analysis of the density", "program": "our DFT code", "known_error": "In our tests on over 100 crystals, our DFT code's and VASP's mean charges of an element differed by 0.01 e in the median, and by about 0.3 e at most, in perchlorates, where our DFT code's match a calculation with all the electrons."}, "notes": ["A Bader charge is not an oxidation state: in a salt it's usually smaller, and in an alloy it also counts how the atoms share the space.", "Our own script averages the atoms' charges, and gives any maximum of the density on a bond between two like atoms of a non-metal or metalloid to those atoms.", "Electrons between the atoms, as in an electride, count as an atom's unless the density has a maximum there.", "The values leave out spin–orbit coupling."], "caution": "The crystal's structure or ground state is in some doubt; see the notes after the results.", "values": {"mean_charges_e": {"Ca": 1.35, "Au": -1.49, "In": -0.77, "Pb": -1.56}, "mean_basin_volumes_Å3": {"Ca": 15.2, "Au": 37.8, "In": 36.5, "Pb": 43.9}}, "structure": {"cell": {"a": 5.409, "c": 26.416}, "sites": [["Ca", "6c", 0, 0, 0.1188], ["Ca", "6c", 0, 0, 0.3702], ["Au", "3a", 0, 0, 0], ["In", "3b", 0, 0, 0.5], ["Pb", "6c", 0, 0, 0.2458]], "relaxed_in": "r²SCAN", "starting_structure": "a calculated one from the Alexandria database"}, "ground_state": {"method": "r²SCAN", "program": "our DFT code", "energy_above_hull_meV_per_atom": 22, "magnetic_order": "none"}, "notes_on_the_results": {"notes": ["The remaining notes are on the crystal's structure and ground state.", "The ground state's bands, in r²SCAN, touch or overlap only slightly, and that functional can close a real gap.", "Spin–orbit coupling takes the ground state's density of states at the Fermi level from 0.12 to 0.15 per eV per atom."]}, "run_times": {"this_property": ["Our DFT code, r²SCAN single point with Bader charges (8 atoms, 500 k-points): 23 s on 4 vCPUs (Intel Xeon)."]}}